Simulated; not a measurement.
{"formula": "BaAu2SiTe4", "space_group": "I222", "property": "orbital make-up of the electronic states", "method": {"name": "r²SCAN+rVV10, with Löwdin's projections of the states", "program": "our DFT code", "known_error": "In our tests on 61 crystals, our DFT code and VASP agreed within 0.05 eV on a centre and 1 point on a share nine times in ten, but another choice of orbitals often changes a share by 10 to 60% of itself, and typically moves a centre by 0.1 eV, or by 0.3 for an early metal's d and 0.7 for a metal's p."}, "notes": ["Our DFT code projects the states on free atoms' orbitals, made orthogonal by Löwdin's method, and our own script averages over energy, so counts and shares are approximate.", "A shell's centre is the mean energy of the middle 80% of its filled states, over all its element's atoms, and its marks are the means around their 10% and 90% points. Its count includes its share of the bonds, so a formally empty shell has one too.", "The shares of the highest filled and the lowest empty state are means over any states that are degenerate with them. Those within 0.3 eV can differ, since a flatter band nearby can outweigh that state.", "The rest of the states lies in shells that aren't named, such as most elements' outer s, or in no orbital, as between the atoms. Most metals' empty p shells aren't projected on, so their neighbours' counts and shares take in part of that weight.", "The empty d shell of Ba is projected on for the shares, and not for the counts.", "The d shell of Ba is wide enough to take in part of the neighbours' states, so its weight in the filled states can be too high.", "These states are calculated without spin–orbit coupling, which would split Au 5d, Ba 5p and Te 5p, and could mix or swap the make-up of the band edges.", "The remaining notes are on the crystal's structure and ground state.", "The ground state's two gaps alone don't show whether spin–orbit coupling has inverted the bands.", "Without spin–orbit coupling, a narrow gap in r²SCAN+rVV10 of a compound of Sb, Te, Hg or Tl can be too wide as well as too narrow."], "values": {"filled_shells": {"Ba 5p": {"electrons_per_atom": 6.0, "centre_eV": -14.11, "lower_mark_eV": -14.2, "upper_mark_eV": -13.7}, "Au 5d": {"electrons_per_atom": 9.8, "centre_eV": -3.86, "lower_mark_eV": -5.1, "upper_mark_eV": -2.3}, "Si 3p": {"electrons_per_atom": 2.5, "centre_eV": null, "lower_mark_eV": null, "upper_mark_eV": -2.5}, "Te 5s": {"electrons_per_atom": 1.8, "centre_eV": -11.6, "lower_mark_eV": -13.0, "upper_mark_eV": -6.7}, "Te 5p": {"electrons_per_atom": 4.6, "centre_eV": -3.1, "lower_mark_eV": -5.9, "upper_mark_eV": -1.3}}, "shares_within_0.3_eV_of_the_valence_band_top_percent": {"Te 5p": 43, "Au 5d": 21, "Te 5s": 2, "Si 3p": 2, "Ba 5d": 1, "the rest": 31}, "shares_within_0.3_eV_of_the_conduction_band_bottom_percent": {"Te 5p": 39, "Ba 5d": 19, "Au 5d": 5, "Si 3p": 2, "the rest": 35}, "shares_of_the_highest_filled_state_percent": {"Te 5p": 40, "Au 5d": 20, "Te 5s": 2, "Si 3p": 1, "the rest": 37}, "shares_of_the_lowest_empty_state_percent": {"Te 5p": 37, "Ba 5d": 22, "Au 5d": 5, "the rest": 36}}, "structure": {"cell": {"a": 7.174, "b": 8.279, "c": 8.738}, "sites": [["Ba", "2a", 0, 0, 0], ["Au", "4j", 0, 0.5, 0.1676], ["Si", "2c", 0, 0, 0.5], ["Te", "8k", 0.201, 0.1814, 0.6653]], "relaxed_in": "r²SCAN+rVV10", "starting_structure": "a calculated one from the Open Quantum Materials Database"}, "ground_state": {"method": "r²SCAN+rVV10", "program": "our DFT code", "energy_above_hull_meV_per_atom": 39, "magnetic_order": "none"}, "notes_on_the_results": {"notes": ["Part of Si 3p lies far down, among the s bands, which pull its lower mark down to −11.8 eV, and can pull its centre too, which comes out at −5.63 eV, so neither is given as a value.", "Energies are from the valence-band top, and states are counted down to −12 eV, or −17 for Ba 5p, Si 3p, Te 5s and Te 5p. A shell may have gaps between its marks, so its centre is a mean and needn't be a level. Weight in a distant band can pull a mark far out, and the centre too.", "The highest energy at which Ba 5p holds most of the states is −14.00 eV, and the next band begins 0.65 eV above that."]}, "run_times": {"this_property": ["Our DFT code, r²SCAN+rVV10 single point with density of states, 2 runs (8 atoms, 6×6×6 k-mesh, 10×10×10 k-mesh for the density of states): 39 to 41 s each on 16 vCPUs (AMD EPYC).", "Of these, the runs added for the analysis of the shells (methods run: r²SCAN+rVV10) used 11 vCPU-minutes.", "Of these, the runs added for the analysis of the band edges (methods run: r²SCAN+rVV10) used 10 vCPU-minutes.", "A calculation may also rest on runs that weren't added for it."]}}